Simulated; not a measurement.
{"formula": "MgTiAgAu", "space_group": "F-43m", "property": "magnetic ground state among collinear orders", "method": {"name": "r²SCAN", "program": "dft", "known_error": "On metals with no moment on V to Ni or in an f shell in our tests, it told rightly whether a magnet has a net moment or is an antiferromagnet in 4 of 7, gave moments to 7 of 18 that have no magnetic order, and made weak magnets' moments several times too large. Its competing phases and elements may have used any of our builds. Put on one zero, their energies agreed within 0.13 meV per atom in nine of ten, but about one magnetic run in fifty ended in another state."}, "notes": ["The moments are spins alone, and a site's is that within a sphere whose radius is about 0.4 of its atom's shortest bond.", "The values with spin–orbit coupling rest on a further run, with no atom moved and the spins started along c. All the others leave it out."], "caution": "Some of these results are doubtful; see the notes after them.", "values": {"magnetic_order": "antiferromagnetic", "kind_of_order_is_decided_in_this_method": false, "net_moment_μB_per_formula_unit": 0.0, "site_moments_μB": {"Ti": [0.44, -0.44]}, "with_spin_orbit": {"sizes_of_spin_moments_μB": {"Ti": 0.46}}, "without_it_on_the_same_k_points": {"sizes_of_spin_moments_μB": {"Ti": 0.52}}, "list_of_orders": [{"order": "the ground state's order (spins opposed in 2/3 of the Ti–Ti pairs at 4.59 Å)", "energy_meV_per_magnetic_atom": -1.8}, {"order": "no moments", "energy_meV_per_magnetic_atom": 0}]}, "structure": {"cell": {"a": 6.497}, "sites": [["Mg", "4a", 0, 0, 0], ["Ti", "4b", 0.5, 0.5, 0.5], ["Ag", "4c", 0.25, 0.25, 0.25], ["Au", "4d", 0.75, 0.75, 0.75]], "relaxed_in": "r²SCAN", "starting_structure": "a calculated one from the Open Quantum Materials Database"}, "ground_state": {"method": "r²SCAN", "program": "dft", "energy_above_hull_meV_per_atom": 91}, "notes_on_the_results": {"notes": ["By their coarse meshes of k-points, the list's energies can be several meV off.", "The magnetic order is undecided, since the lowest states are too close to rank with confidence. The values are for one of them. Spins are opposed in 2/3 of the Ti–Ti pairs at 4.59 Å and in none at 6.50 Å. The spins form alternating (100) layers, 3.2 Å apart. Only some starts reach its moments, and DFT often gives such a metal moments that the real one lacks, so this one's may not be real.", "This is the lowest state found from six collinear starts. The list's distances and energies, per Ti, are from rougher runs with fewer k-points, on the structure relaxed from parallel spins. With the full k-points, and relaxed only where that promised a gain, this state lies 0.9 meV per Ti below the state without moments. Relaxing this order promised next to no gain, so its structure is the one to which the parallel start relaxed."]}}